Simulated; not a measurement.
{"formula": "GaS", "space_group": "P6_3/mmc", "property": "refractive index and optical absorption", "method": {"name": "r²SCAN+rVV10 by independent particles, moved to HSE06's gap, without excitons, local fields, phonons or spin–orbit coupling", "program": "dft", "known_error": "In our tests on 54 crystals with direct gaps over 1.2 eV, it missed the refractive index measured below the gap by 3% on average, while Abbe numbers were about a quarter too high, and absorption near the edge was often only half the measured."}, "notes": ["Local fields would lower the index and the absorption most for light polarised perpendicular to its layers. In our tests on four layered semiconductors, that index less the one within the layers was 0.2 to 0.6 too high, so a large birefringence may be half the real one, and a small one many times too small or of the wrong sign.", "The onsets share the error of HSE06's gap. In our tests on 150 semiconductors to which it gave 1 to 4 eV, HSE06 missed the measured gap by 0.3 eV on average, and was up to about 1 eV too narrow in ionic ones.", "The remaining notes are on the crystal's structure and ground state.", "The gap in r²SCAN+rVV10 is typically 20 to 30% too narrow, by our tests."], "caution": "Some of these results are doubtful; see the notes after them.", "values": {"refractive_index_at_long_wavelengths": 2.48, "electronic_permittivity": 6.17, "refractive_index_at_589_nm": 2.62, "refractive_index_at_589_nm_by_polarisation": {"across c": 2.63, "along c": 2.6}, "birefringence_at_long_wavelengths": 0.049, "birefringence_at_589_nm": 0.024, "abbe_number": null, "onset_of_direct_absorption_at_1_per_μm_eV": 2.94, "onset_above_band_gap_eV": 0.61, "onset_of_direct_absorption_at_10_per_μm_eV": 4.02, "direct_absorption_at_589_nm_per_μm": 0, "efficiency_of_an_ideal_solar_cell_0.5_μm_thick_by_direct_absorption_percent": 4.2}, "measured": ["The measured electronic permittivity is 7.2, in the basal plane, at 295 K, by far-infrared transmission, on a single crystal (Kuroda and Nishina, Physical Review B, 1979).", "Measured: electronic permittivity 5.3 (hexagonal, along c).", "Measured: refractive index 2.715 (at 633 nm).", "Measured: refractive index 2.79 (beta, hexagonal layered, single crystal, at 570 nm, in the basal plane, 300 K, optical transmission and reflection)."], "structure": {"cell": {"a": 3.579, "c": 15.565}, "sites": [["Ga", "4f", "1/3", "2/3", 0.1717], ["S", "4f", "1/3", "2/3", 0.6029]], "relaxed_in": "r²SCAN+rVV10", "starting_structure": "a measured one from the Crystallography Open Database"}, "ground_state": {"method": "r²SCAN+rVV10", "program": "dft", "energy_above_hull_meV_per_atom": 0, "magnetic_order": "none"}, "notes_on_the_results": {"notes": ["Every transition is moved up by 0.52 eV, which makes the least direct gap 2.76 eV, as in HSE06. The band gap in HSE06 is 2.33 eV, and without phonons nothing is absorbed between the two.", "The transition across r²SCAN+rVV10's least direct gap, at Γ, is allowed: its Kane energy 2|p|²/m is 2.7 eV, as a mean over polarisations (0.00 across c and 8.2 along c).", "Some polarisation reaches 1 per μm at 2.79 eV, and at 3.76 eV all of them do, a spread of 0.98 eV. By axis, it is first reached at 3.76 eV across c and 2.79 eV along c.", "Up to 10 eV, the mean ε₂, smoothed, has peaks of 8.7 at 4.9 eV, 17 at 6.1 eV and 8.8 at 8.3 eV.", "The mean index rises by 0.1153 from 656 to 486 nm, for an Abbe number of 14.1, which doesn't count, since the crystal absorbs at or near those wavelengths.", "Sunlight (AM1.5G) offers 8.5 mA/cm² above the band gap of 2.33 eV, of which a film 500 nm thick on a mirror, with no reflection at its front, absorbs 2.3. With only the radiative loss of a perfect absorber with that gap, a film's efficiency would be 4.2%. That counts only direct absorption. With so indirect a gap a real film also absorbs with a phonon's help, as silicon does, and could be far more efficient."]}, "run_times": {"this_property": ["HSE06 single point with band energies (8 atoms, 98 k-points, bands at 2 k-points): 56 s on 16 vCPUs (Intel Xeon).", "r²SCAN+rVV10 single point with independent-particle optics, 2 runs (8 atoms, 128 k-points): 8 s (1 k-point for the optics, 14 empty bands) and 2.3 min (34 empty bands) on 4 vCPUs (Intel Xeon).", "Together these used 25 vCPU-minutes."]}}